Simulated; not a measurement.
{"formula": "Al4C3", "space_group": "R-3m", "property": "point defect", "of": {"defect": "Si on Al's site", "site": ["Al", "6c", 0, 0, 0.1301]}, "method": {"name": "r²SCAN supercell at one k-point, searched from several starting structures in PBEsol, corrected for its size, and set against HSE06's band edges", "program": "VASP 6.6.1, with our DFT code for the band edges and the permittivity, and pydefect 0.10.1 for the correction", "known_error": "Twenty donors' levels were 0.15 eV from measured ones on average, but the seven deeper than 0.1 eV were 0.4 off and the worst 1.4; formation energies were 0.5 eV off for Schottky and Frenkel pairs, nearly all in halides, and a like calculation of neutral oxygen vacancies was 0.8 eV off."}, "notes": ["Aligned by the mean electrostatic potential, HSE06's valence-band top lies 0.50 eV below r²SCAN's, and its conduction-band bottom 0.04 eV below r²SCAN's, whose gap is 1.70 eV with the supercell's settings. Unless it is said below, a deep level stays put while those edges move, so its depth changes by that edge's shift.", "A DX centre isn't ruled out, since the search has missed that deep state of charge −1 in other such donors. Only the nearest neighbours are listed, so longer bonds may be left out.", "The remaining notes are on the crystal's structure and ground state.", "The gap in r²SCAN is typically 20 to 30% too narrow, by our tests."], "caution": "Some of these results are doubtful; see the notes after them.", "values": {"host_band_gap_eV": 2.16, "stable_charges": [1, 0], "further_charges_may_be_stable": true, "transition_levels": [{"charges": "+1/0", "above_valence_band_eV": 2.14, "below_conduction_band_eV": 0.02, "kind": "shallow donor"}], "formation_energy_with_fermi_level_at_valence_band_top_eV": {"+1": -1.16, "0": 0.98}, "formation_energy_with_fermi_level_in_mid_gap_eV": -0.08, "growth_for_these_energies": {"favours_the_defect": "most", "chemical_potentials_from_elements_at_0_K_eV": {"Si": -0.09, "Al": 0.0}, "in_equilibrium_with": ["elemental Al", "solid SiC from the Materials Project"]}}, "structure": {"cell": {"a": 3.337, "c": 24.948}, "sites": [["Al", "6c", 0, 0, 0.1301], ["Al", "6c", 0, 0, 0.2935], ["C", "3a", 0, 0, 0], ["C", "6c", 0, 0, 0.2168]], "relaxed_in": "r²SCAN", "starting_structure": "a measured one from the Crystallography Open Database"}, "ground_state": {"method": "r²SCAN", "program": "our DFT code", "energy_above_hull_meV_per_atom": 0, "magnetic_order": "none"}, "notes_on_the_results": {"notes": ["Charges from +1 to −1 were calculated, in a supercell of 63 atoms whose images lie 9.8 Å apart. There, at one k-point, VASP relaxed nine defect structures with PBEsol, and then, with r²SCAN, the best at each charge that the defect held. A relaxation stops, often at its first step in the second functional, once it is predicted to gain under 4 meV more in the first or 8 meV in the second, and that gain is counted. One that runs out of steps may have up to 50 meV left. The size correction (after Kumagai and Oba) uses a static permittivity of 15.3 to 17.1 by axis. Of two sites it is on the one that is lowest at a charge of +1, by 1.44 eV in PBEsol. Its other charges were started only there, and on another site its levels may differ.", "The level (+1/0) is shallow: no deeper state of its electron was found by a search that began in PBEsol, and a hydrogen-like model with a calculated band mass of 0.36 free-electron masses binds it by roughly 0.019 eV.", "At a charge of +1, it has 4 C at 1.86 to 2.01 Å, where Al had 4 C at 1.96 to 2.16 Å.", "With the Fermi level less than 1.16 eV above the valence-band top its energy is below zero, so it would form until it had pushed the Fermi level back."]}, "run_times": {"this_property": ["Our DFT code, r²SCAN single point (7 atoms, 121 k-points): 3 s on 4 vCPUs (AMD EPYC).", "Our DFT code, HSE06 single point with band energies (7 atoms, 121 k-points, bands at 3 k-points): 17 s on 16 vCPUs (AMD EPYC).", "Our DFT code, r²SCAN single point with band energies (7 atoms, 432 k-points, bands at 4 k-points): 2 s on 4 vCPUs (AMD EPYC).", "Our DFT code, r²SCAN DFPT Γ-point phonons, permittivity and Born charges with their ground state (7 atoms, 256 k-points, 256-point k-mesh for the field's response in a reduced basis): 94 s on 16 vCPUs (Intel Xeon).", "pydefect, finite-size charge corrections, 8 runs: 2 to 3 s each on 4 vCPUs, summing to 17 s.", "Its runs, timed or not, include those on the perfect crystal, and any on an element, but not those behind its hull of competing phases."]}}